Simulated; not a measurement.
{"material": "ZrO2 with Ga on 6.25% of the cation sites, Sc on 6.25% of the cation sites and compensating vacancies on 3.12% of the O sites, stress-free", "wanted": "its permittivity, stiffness and piezoelectric constants", "series": ["ZrO2 with 2 X on cation sites, 2 Sc on cation sites and 2 anion vacancies, in a cell of 32 formula units, stress-free: the element X changes", "Fluorite oxides with 2 Ga on cation sites, 2 Sc on cation sites and 2 anion vacancies, in a cell of 32 formula units, stress-free: the host changes", "ZrO2 with n Ga on cation sites, n Sc on cation sites and n anion vacancies, in a cell of 32 formula units, stress-free: the number n changes"], "method": "Plane-wave PAW DFT in our DFT code, at 0 K, in a neutral periodic cell of 32 formula units, Zr28Ga2Sc2O62, with a smooth cutoff centred at 570 eV (510 in HSE06). Structures were searched with the learned potential PET-MAD, and relaxed on the forces of r²SCAN+rVV10. The cations are in one fixed quasi-random arrangement. Vacancies and guest anions are on the lowest sites that a search of each stress-free phase found. The search for the tetragonal phase leans against forms in which Hf and Zr lose their eighth bond, so such a form can lie lower. The cell's edges are relaxed and its angles held, but for the monoclinic one. Values in r²SCAN, PBEsol, LDA and HSE06 are each relaxed again in that functional, on its own lattice. Gaps are between the last filled and the first empty level on four k-points that include Γ, after a search for lower electronic states. Optical permittivities and Born charges are by perturbation theory, on k-points that our DFT code refines. The ions' harmonic response, the stiffness and the Berry phases are by finite differences on the k-point (¼, ¼, ¼), and in HSE06 on those four points.", "definitions": "Permittivities are relative and at fixed strain, stiffnesses are at fixed field, and piezoelectric constants are the proper ones. All are those of one domain, with no part from moving walls, hopping defects or a change of phase. Axes 1, 2 and 3 are x, y and z, which lie along or near each cell's a, b and c. In the polar phase a is the long axis, and c points along the polarisation as counted from the fluorite structure. The tetragonal phase has a cell like the fluorite's, and its fourfold axis is that of its largest shift, which is usually a. d33f is along c, with the plane across it clamped. A mean is a third of the trace. The effective polar frequency is that at which one vibration with all the Born charges' strength would give the ions' part of the permittivity. The shifts are means along axis 3, for a field or a strain along it, and linearity is tested only there. Coordinations are Hoppe's effective ones.", "known_errors": ["Mean errors of r²SCAN+rVV10 against measurements at room temperature, with marks that were set beforehand: monoclinic and polar fluorites' static permittivity, 17% on 4 values (mark 25%); bulk yttria-stabilised zirconia's static permittivity, 21% on 4 values (mark 20%) and 44% on 1 change with doping, which misses; doped tetragonal and cubic films' static permittivity, 41% on 6 values (mark 25%), which misses; yttria-stabilised zirconia's optical permittivity, 9% on 1 value (mark 10%).", "For HfO2 and its alloys alone, the sizes were off by these amounts: static permittivity −31 to +145% (8 values).", "For ZrO2 and its alloys alone, the sizes were off by these amounts: static permittivity −11 to +27% (6 values); optical permittivity +9% (1 value).", "Laboratories differ by up to about half on these permittivities. Stiffnesses, piezoelectric constants, strained films and uncompensated vacancies weren't checked against measurements.", "Against denser k-meshes, in one or two doped cells, the semilocal permittivities, stiffnesses and e33 moved by 0.2% at most, and the shears' e by under 2%, but the one k-point splits tetragonal HfO2's two equal principal values by up to 6%.", "In 16 polar cells VASP, along our DFT code's patterns of shifts, differed on average by 2.9% in the ions' part of ε33, 3.7% in e33 and 0.6% in C33.", "In 3 doped hafnias, the standard deviation between two or three quasi-random arrangements was 0 to 2% in the monoclinic phase's mean static permittivity, 1 to 5% in the polar one's, 18 to 39% in the tetragonal one's and 7 to 43% in e33.", "In 5 doped zirconias, the standard deviation between two or three quasi-random arrangements was 0 to 1% in the monoclinic phase's mean static permittivity, 1 to 10% in the polar one's, 2 to 7% in the tetragonal one's and 3 to 32% in e33."], "doubts": ["Some of these results are doubtful; see the notes after them."], "phases": {"polar orthorhombic (Pca2₁)": {"mean_static_permittivity": {"r²SCAN+rVV10": 30.5, "r²SCAN": 35.2, "PBEsol": 32.7, "LDA": 42.6, "HSE06": 30.8}, "static_permittivity_11_22_33": {"r²SCAN+rVV10": [20.8, 28.1, 42.5], "r²SCAN": [21.0, 32.0, 52.5], "PBEsol": [22.2, 30.1, 45.9], "LDA": [21.2, 31.2, 75.4], "HSE06": [20.3, 30.0, 42.2]}, "mean_optical_permittivity": {"r²SCAN+rVV10": 4.91, "r²SCAN": 4.87, "PBEsol": 5.35, "LDA": 5.34, "HSE06": 4.54}, "e33_C_per_m2": {"r²SCAN+rVV10": -2.04, "r²SCAN": -0.97, "PBEsol": -2.19, "LDA": -4.61, "HSE06": -0.82}, "e31_C_per_m2": {"r²SCAN+rVV10": -1.52, "r²SCAN": 0.72, "PBEsol": -1.38, "LDA": -1.33, "HSE06": 0.12}, "e32_C_per_m2": {"r²SCAN+rVV10": -2.75, "r²SCAN": -2.02, "PBEsol": -2.89, "LDA": -5.94, "HSE06": -1.62}, "e15_C_per_m2": {"r²SCAN+rVV10": -0.13, "r²SCAN": -0.13, "PBEsol": -0.13, "LDA": -0.02, "HSE06": -0.14}, "e24_C_per_m2": {"r²SCAN+rVV10": 0.96, "r²SCAN": 1.22, "PBEsol": 1.01, "LDA": 1.73, "HSE06": 1.1}, "d33_pm_per_V": {"r²SCAN+rVV10": -3.7, "r²SCAN": -1.7, "PBEsol": -4.5, "LDA": -23.8, "HSE06": -1.2}, "d31_pm_per_V": {"r²SCAN+rVV10": -0.4, "r²SCAN": 9.3, "PBEsol": 0.8, "LDA": 23.7, "HSE06": 4.9}, "d32_pm_per_V": {"r²SCAN+rVV10": -7.0, "r²SCAN": -8.1, "PBEsol": -8.0, "LDA": -41.5, "HSE06": -5.5}, "d15_pm_per_V": {"r²SCAN+rVV10": -2.3, "r²SCAN": -2.6, "PBEsol": -2.5, "LDA": 0.2, "HSE06": -3.3}, "d24_pm_per_V": {"r²SCAN+rVV10": 16.1, "r²SCAN": 24.3, "PBEsol": 18.5, "LDA": 70.2, "HSE06": 20.8}, "d33f_pm_per_V": {"r²SCAN+rVV10": -6.11, "r²SCAN": -2.41, "PBEsol": -6.93, "LDA": -24.19, "HSE06": -2.05}, "C11_C22_C33_GPa": {"r²SCAN+rVV10": [311, 357, 363], "r²SCAN": [281, 371, 371], "PBEsol": [304, 340, 347], "LDA": [321, 327, 344], "HSE06": [281, 381, 379]}, "C23_C13_C12_GPa": {"r²SCAN+rVV10": [123, 98, 122], "r²SCAN": [131, 97, 125], "PBEsol": [118, 100, 122], "LDA": [99, 105, 129], "HSE06": [133, 91, 120]}, "C44_C55_C66_GPa": {"r²SCAN+rVV10": [61, 54, 86], "r²SCAN": [57, 44, 70], "PBEsol": [57, 51, 83], "LDA": [36, 55, 86], "HSE06": [59, 43, 72]}, "Hill_bulk_and_shear_moduli_GPa": {"r²SCAN+rVV10": [190, 82], "r²SCAN": [188, 73], "PBEsol": [185, 77], "LDA": [177, 69], "HSE06": [187, 75]}, "gap_eV": {"r²SCAN+rVV10": 4.22, "r²SCAN": 4.29, "PBEsol": 3.73, "LDA": 3.71, "HSE06": 5.43}, "lattice_constants_A": {"r²SCAN+rVV10": [5.257, 5.062, 5.08], "r²SCAN": [5.271, 5.079, 5.095], "PBEsol": [5.244, 5.053, 5.07], "LDA": [5.192, 5.017, 5.03], "HSE06": [5.257, 5.064, 5.081]}, "what_explains_them_in_r²SCAN+rVV10": {"volume_per_cation_site_A3": 33.8, "density_g_per_cm3": 5.797, "by_element": {"Ga": {"coordination": 4.9, "bond_A": 1.957, "bader_charge_e": 2.0, "mean_born_charge_e": 3.5, "shift_against_O_pm_per_MV_per_cm": 4.87, "shift_against_O_pm_per_percent_of_strain": -1.89}, "Zr": {"coordination": 6.4, "bond_A": 2.133, "bader_charge_e": 2.68, "mean_born_charge_e": 5.3, "shift_against_O_pm_per_MV_per_cm": 9.92, "shift_against_O_pm_per_percent_of_strain": -1.32}, "Sc": {"coordination": 5.8, "bond_A": 2.097, "bader_charge_e": 2.11, "mean_born_charge_e": 3.96, "shift_against_O_pm_per_MV_per_cm": 16.57, "shift_against_O_pm_per_percent_of_strain": -1.66}, "O": {"coordination": 3.3, "bond_A": 2.119, "bader_charge_e": -1.34, "mean_born_charge_e": -2.64}}, "largest_shear_stress_that_the_held_shape_leaves_GPa": 1.4, "anions'_mean_polar_shift_A": 0.188, "vacancies'_and_guest_anions'_sites": [{"what": "anion vacancy", "bonded_sites": ["Ga", "Zr", "Zr"], "nearest_dopant_A": 2.1, "nearest_vacancy_A": 2.7}, {"what": "anion vacancy", "bonded_sites": ["Sc", "Zr", "Zr"], "nearest_dopant_A": 2.2, "nearest_vacancy_A": 2.7}], "effective_polar_frequency_per_cm": 263, "ions'_part_of_the_permittivity_33": {"linear": 37.6, "between fields of ±1 MV/cm": 200.0}, "with_the_ions_clamped": {"e33_C_per_m2": 0.46, "C33_GPa": 423}, "ions'_part_of_e33_C_per_m2": {"linear": -2.5, "between strains of ±0.5%": -2.52}}}, "tetragonal (P4₂/nmc)": {"mean_static_permittivity": {"r²SCAN+rVV10": 30.2, "r²SCAN": 31.5, "PBEsol": 32.4, "LDA": 30.0, "HSE06": 30.3}, "static_permittivity's_principal_values": {"r²SCAN+rVV10": [27.1, 31.0, 32.5], "r²SCAN": [26.8, 32.3, 35.3], "PBEsol": [29.0, 33.2, 35.0], "LDA": [28.4, 29.8, 31.7], "HSE06": [26.0, 31.3, 33.7]}, "mean_optical_permittivity": {"r²SCAN+rVV10": 5.01, "r²SCAN": 4.98, "PBEsol": 5.46, "LDA": 5.45, "HSE06": 4.64}, "Hill_bulk_and_shear_moduli_GPa": {"r²SCAN+rVV10": [206, 71]}, "gap_eV": {"r²SCAN+rVV10": 4.34, "r²SCAN": 4.33, "PBEsol": 3.85, "LDA": 3.91, "HSE06": 5.5}, "lattice_constants_A": {"r²SCAN+rVV10": [5.101, 5.09, 5.082], "r²SCAN": [5.122, 5.103, 5.089], "PBEsol": [5.088, 5.078, 5.07], "LDA": [5.04, 5.033, 5.034], "HSE06": [5.103, 5.086, 5.074]}, "share_of_Hf_and_Zr_with_eight_bonds_of_those_that_vacancies_allow": {"r²SCAN+rVV10": 0.95, "r²SCAN": 0.9, "PBEsol": 0.95, "LDA": 1.0, "HSE06": 0.9}, "what_explains_them_in_r²SCAN+rVV10": {"volume_per_cation_site_A3": 32.99, "density_g_per_cm3": 5.939, "by_element": {"Ga": {"coordination": 4.0, "bond_A": 1.894, "bader_charge_e": 1.98, "mean_born_charge_e": 3.26, "shift_against_O_pm_per_MV_per_cm": 0.69}, "Zr": {"coordination": 6.8, "bond_A": 2.155, "bader_charge_e": 2.69, "mean_born_charge_e": 5.37, "shift_against_O_pm_per_MV_per_cm": 1.08}, "Sc": {"coordination": 6.6, "bond_A": 2.164, "bader_charge_e": 2.13, "mean_born_charge_e": 3.95, "shift_against_O_pm_per_MV_per_cm": 1.04}, "O": {"coordination": 3.4, "bond_A": 2.14, "bader_charge_e": -1.35, "mean_born_charge_e": -2.66}}, "largest_shear_stress_that_the_held_shape_leaves_GPa": 0.7, "anions'_mean_tetragonal_shift_along_a_b_c_A": [0.15, 0.13, 0.14], "vacancies'_and_guest_anions'_sites": [{"what": "anion vacancy", "bonded_sites": ["Ga", "Zr", "Zr", "Zr"], "nearest_dopant_A": 2.4, "nearest_vacancy_A": 6.0}, {"what": "anion vacancy", "bonded_sites": ["Ga", "Sc", "Zr", "Zr"], "nearest_dopant_A": 2.1, "nearest_vacancy_A": 6.0}], "effective_polar_frequency_per_cm": 267, "ions'_part_of_the_permittivity_33": {"linear": 27.4, "between fields of ±1 MV/cm": 27.5}}}, "monoclinic (P2₁/c)": {"mean_static_permittivity": {"r²SCAN+rVV10": 19.6, "r²SCAN": 20.0, "PBEsol": 20.5, "LDA": 19.2, "HSE06": 19.4}, "static_permittivity's_principal_values": {"r²SCAN+rVV10": [16.8, 20.3, 21.6], "r²SCAN": [17.3, 20.8, 22.0], "PBEsol": [17.6, 21.3, 22.6], "LDA": [16.5, 19.9, 21.3], "HSE06": [17.0, 20.0, 21.2]}, "mean_optical_permittivity": {"r²SCAN+rVV10": 4.76, "r²SCAN": 4.73, "PBEsol": 5.17, "LDA": 5.16, "HSE06": 4.4}, "Hill_bulk_and_shear_moduli_GPa": {"r²SCAN+rVV10": [175, 85]}, "gap_eV": {"r²SCAN+rVV10": 3.97, "r²SCAN": 4.0, "PBEsol": 3.52, "LDA": 3.5, "HSE06": 5.15}, "lattice_constants_A": {"r²SCAN+rVV10": [5.284, 5.143, 5.187], "r²SCAN": [5.313, 5.162, 5.187], "PBEsol": [5.281, 5.139, 5.175], "LDA": [5.228, 5.095, 5.142], "HSE06": [5.305, 5.157, 5.165]}, "what_explains_them_in_r²SCAN+rVV10": {"angles_deg": [90.0, 90.0, 99.2], "volume_per_cation_site_A3": 34.78, "density_g_per_cm3": 5.633, "by_element": {"Ga": {"coordination": 5.3, "bond_A": 1.98, "bader_charge_e": 1.99, "mean_born_charge_e": 3.41, "shift_against_O_pm_per_MV_per_cm": 0.63}, "Zr": {"coordination": 6.5, "bond_A": 2.132, "bader_charge_e": 2.68, "mean_born_charge_e": 5.23, "shift_against_O_pm_per_MV_per_cm": 0.59}, "Sc": {"coordination": 6.7, "bond_A": 2.156, "bader_charge_e": 2.13, "mean_born_charge_e": 3.99, "shift_against_O_pm_per_MV_per_cm": 0.6}, "O": {"coordination": 3.4, "bond_A": 2.123, "bader_charge_e": -1.34, "mean_born_charge_e": -2.6}}, "largest_shear_stress_that_the_held_shape_leaves_GPa": 0.9, "vacancies'_and_guest_anions'_sites": [{"what": "anion vacancy", "bonded_sites": ["Ga", "Zr", "Zr"], "nearest_dopant_A": 2.1, "nearest_vacancy_A": 2.8}, {"what": "anion vacancy", "bonded_sites": ["Ga", "Zr", "Zr"], "nearest_dopant_A": 2.0, "nearest_vacancy_A": 2.8}], "effective_polar_frequency_per_cm": 341, "ions'_part_of_the_permittivity_33": {"linear": 15.5, "between fields of ±1 MV/cm": 15.5}}}}, "changes": {"from": "ZrO2, stress-free", "the polar phase's mean static permittivity": {"r²SCAN+rVV10": 5.5, "r²SCAN": 9.4, "PBEsol": 6.3, "LDA": 18.1, "HSE06": 6.0, "methods_agree_on_the_sign": "yes"}, "the polar phase's e33, in C/m²": {"r²SCAN+rVV10": -0.38, "r²SCAN": 0.51, "PBEsol": -0.63, "LDA": -2.83, "HSE06": 0.59, "methods_agree_on_the_sign": "no"}, "the polar phase's d33 with its plane clamped, in pm/V": {"r²SCAN+rVV10": -1.68, "r²SCAN": 1.49, "PBEsol": -2.64, "LDA": -19.43, "HSE06": 1.51, "methods_agree_on_the_sign": "no"}, "the tetragonal phase's mean static permittivity": {"r²SCAN+rVV10": -18.5, "r²SCAN": -25.3, "PBEsol": -19.1, "LDA": -10.2, "HSE06": -22.0, "methods_agree_on_the_sign": "yes"}, "the monoclinic phase's mean static permittivity": {"r²SCAN+rVV10": -0.2, "r²SCAN": -0.1, "PBEsol": -0.1, "LDA": -0.3, "HSE06": 0.2, "methods_agree_on_the_sign": "too close to tell"}}, "r²SCAN+rVV10_structure_of_the_polar_phase": {"cell_A": [[10.515, 0.0, 0.0], [0.0, 10.123, 0.0], [0.0, 0.0, 10.16]], "fractional_positions": {"Ga": "0.0045 0.9979 0.9941; 0.4723 0.5012 0.4833", "Zr": "0.9827 0.9926 0.5040; 0.0128 0.7605 0.7579; 0.0190 0.7665 0.2475; 0.9822 0.4897 0.0049; 0.9926 0.4990 0.4986; 0.0075 0.2476 0.7566; 0.0133 0.2544 0.2567; 0.7595 0.9838 0.7633; 0.7632 0.9823 0.2416; 0.7278 0.7358 0.9820; 0.7381 0.7535 0.4974; 0.7635 0.4909 0.2607; 0.7279 0.2682 0.0097; 0.7460 0.2712 0.5252; 0.4945 0.9817 0.9804; 0.4876 0.9937 0.5013; 0.5080 0.7333 0.7291; 0.5168 0.7566 0.2467; 0.4784 0.4871 0.0048; 0.5033 0.2630 0.7401; 0.2641 0.9932 0.7525; 0.2778 0.9977 0.2465; 0.2383 0.7576 0.0028; 0.2348 0.7638 0.5028; 0.2608 0.4960 0.7476; 0.2601 0.4933 0.2517; 0.2314 0.2563 0.0029; 0.2388 0.2601 0.4999", "Sc": "0.7830 0.4956 0.7457; 0.5092 0.2756 0.2617", "O": "0.8548 0.8461 0.8701; 0.8858 0.8605 0.6249; 0.8686 0.8528 0.3714; 0.9047 0.9062 0.1213; 0.9320 0.5966 0.8353; 0.8252 0.5942 0.5699; 0.9344 0.5934 0.3206; 0.8169 0.5900 0.0812; 0.8561 0.3538 0.8803; 0.9013 0.3646 0.6275; 0.8639 0.3591 0.3820; 0.8810 0.3492 0.1311; 0.9199 0.0928 0.8571; 0.8285 0.1067 0.6109; 0.9026 0.1046 0.3393; 0.6034 0.8655 0.8573; 0.6376 0.8849 0.6174; 0.6206 0.9039 0.3654; 0.6473 0.8866 0.1063; 0.6691 0.6330 0.8227; 0.5714 0.6414 0.5604; 0.6839 0.6627 0.3185; 0.5624 0.6541 0.0726; 0.5916 0.3559 0.8977; 0.6567 0.3707 0.6618; 0.6153 0.3870 0.3972; 0.6270 0.4006 0.1346; 0.6660 0.1052 0.9049; 0.5837 0.1509 0.5768; 0.6748 0.1524 0.1811; 0.3609 0.8608 0.8752; 0.3845 0.8620 0.6233; 0.3682 0.8602 0.3727; 0.3983 0.8600 0.1205; 0.4248 0.5885 0.8316; 0.3267 0.6056 0.5809; 0.4321 0.5932 0.3198; 0.3131 0.5897 0.0775; 0.3505 0.3542 0.8692; 0.3981 0.3731 0.6173; 0.3598 0.3670 0.3766; 0.3806 0.3530 0.1261; 0.4337 0.0910 0.8181; 0.3275 0.1029 0.5825; 0.4405 0.1020 0.3320; 0.3409 0.0984 0.0709; 0.1094 0.8953 0.8857; 0.1348 0.8956 0.6302; 0.1140 0.8999 0.3792; 0.1560 0.8836 0.1354; 0.1806 0.6617 0.8259; 0.0731 0.6591 0.5822; 0.1785 0.6586 0.3314; 0.0652 0.6594 0.0754; 0.1048 0.3886 0.8749; 0.1435 0.3912 0.6224; 0.1129 0.3906 0.3737; 0.1300 0.3892 0.1261; 0.1756 0.1529 0.8297; 0.0720 0.1546 0.5775; 0.1807 0.1560 0.3255; 0.0678 0.1458 0.0833"}}, "notes_on_the_results": {"doubts": ["In every method the polar cell lies 27 to 40% of the way from the pure phase to the tetragonal phase, so its piezoelectric constants can be far from an undistorted one's.", "The polar phase's softest strain has a modulus of 52 GPa in r²SCAN+rVV10, 41 GPa in r²SCAN, 49 GPa in PBEsol, 27 GPa in LDA and 42 GPa in HSE06, so the constants d that involve it are uncertain.", "The polar phase's ions don't respond linearly to fields of ±1 MV/cm in r²SCAN+rVV10, so its linear values may hold only for much smaller ones.", "The methods disagree widely on the polar phase's e33, in C/m²: from -4.61 to -0.82."]}, "run_times": ["one phase's search with PET-MAD, and its r²SCAN+rVV10 relaxations in our DFT code, 6 runs (94 atoms): 717 to 2,937 s each on 8 vCPUs (AMD EPYC, Intel Xeon).", "r²SCAN+rVV10 relaxations and responses to fields and strains, for 3 phases, in our DFT code (94 atoms): 3,423 s on 16 vCPUs (Intel Xeon 6975P-C).", "the phases relaxed again in r²SCAN, in our DFT code, with steps from PET-MAD (94 atoms): 382 s on 8 vCPUs (Intel Xeon).", "r²SCAN relaxations and responses to fields and strains, for 3 phases, in our DFT code (94 atoms): 2,903 s on 16 vCPUs (AMD EPYC 9755).", "the phases relaxed again in PBEsol, in our DFT code, with steps from PET-MAD (94 atoms): 108 s on 8 vCPUs (AMD EPYC).", "PBEsol relaxations and responses to fields and strains, for 3 phases, in our DFT code (94 atoms): 2,456 s on 16 vCPUs (Intel Xeon).", "the phases relaxed again in LDA, in our DFT code, with steps from PET-MAD (94 atoms): 90 s on 8 vCPUs (AMD EPYC).", "LDA relaxations and responses to fields and strains, for 3 phases, in our DFT code (94 atoms): 2,063 s on 16 vCPUs (Intel Xeon Platinum 8488C).", "HSE06 relaxations and responses to fields and strains, for 3 phases, in our DFT code (94 atoms): 30,304 s on 16 vCPUs (Intel Xeon)."]}